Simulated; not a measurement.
{"material": "amorphous Ge₄₂S₃₈Te₂₀", "nominal_atomic_percent": {"Ge": 42.0, "S": 38.0, "Te": 20.0}, "how_its_cells_were_made": "A learned potential (a NEP) cooled 6 melts of about 100 atoms (starting temperature 1200 K) at 0.7 K/ps, under 0.3 GPa, and another, PET-MAD, annealed them. VASP, in r²SCAN+rVV10 without spin, then relaxed each glass's atoms and volume at 0 K. The melts were cooled under a load, which was chosen to bring six trial glasses near their measured densities. So fast a quench leaves more disorder than a real glass has, and the composition may really crystallise or unmix.", "cell": "Number 4 of 6. One cell's values scatter about the glass's.", "atoms_in_the_cell": {"Ge": 42, "S": 38, "Te": 20}, "structure": {"method": "A learned potential's quench, last relaxed in r²SCAN+rVV10 by our DFT code.", "cubic_cell_side_angstrom": 14.057, "positions_angstrom": {"Ge": [[13.79, 6.65, 1.9], [10.82, 4.81, 7.85], [4.36, 2.73, 7.28], [2.2, 5.22, 11.93], [4.47, 9.72, 6.1], [4.0, 7.63, 3.67], [4.51, 5.18, 0.39], [4.77, 5.16, 9.67], [9.76, 2.95, 1.89], [8.31, 13.05, 11.73], [13.13, 5.21, 8.81], [13.29, 1.69, 8.61], [5.61, 9.99, 0.99], [12.56, 12.69, 6.85], [13.29, 6.08, 5.57], [6.71, 3.64, 7.24], [9.89, 6.84, 1.36], [3.36, 12.55, 7.42], [2.51, 1.15, 10.55], [2.43, 0.69, 3.3], [11.78, 8.14, 0.03], [10.1, 0.34, 8.92], [3.68, 12.67, 13.2], [9.09, 3.02, 6.92], [6.68, 7.51, 12.35], [13.18, 5.72, 11.26], [7.38, 1.1, 0.49], [7.34, 3.88, 4.13], [10.0, 10.59, 1.98], [0.81, 11.68, 7.3], [6.66, 9.44, 5.08], [8.21, 9.4, 12.36], [2.04, 10.54, 10.9], [1.78, 10.79, 4.13], [3.05, 8.38, 11.91], [1.1, 4.73, 2.94], [9.78, 6.37, 11.23], [5.32, 2.21, 1.65], [8.71, 11.61, 6.25], [10.96, 8.77, 5.18], [11.11, 0.55, 13.5], [13.24, 13.0, 11.34]], "S": [[0.34, 4.02, 12.1], [4.08, 4.06, 11.51], [2.41, 6.04, 13.99], [0.51, 3.49, 8.58], [6.67, 5.3, 5.72], [6.23, 7.94, 3.46], [4.18, 10.38, 8.14], [10.26, 8.51, 11.91], [3.52, 4.8, 7.87], [1.96, 6.73, 10.35], [7.37, 11.36, 4.3], [6.84, 4.41, 9.32], [13.46, 7.63, 4.0], [6.62, 13.61, 13.06], [4.34, 1.38, 9.04], [5.65, 7.54, 0.26], [0.56, 0.08, 9.46], [8.08, 10.33, 0.3], [4.7, 10.57, 13.01], [8.28, 0.58, 10.18], [0.61, 9.95, 5.81], [3.74, 11.56, 4.92], [11.21, 12.48, 8.76], [9.37, 3.12, 4.7], [7.91, 5.66, 12.25], [9.82, 6.57, 9.02], [13.14, 0.88, 12.8], [11.4, 1.95, 9.79], [6.01, 2.1, 3.91], [10.29, 12.66, 12.69], [3.36, 7.82, 5.77], [11.06, 5.76, 5.8], [9.73, 8.47, 3.12], [11.22, 4.99, 12.15], [0.46, 4.29, 5.08], [11.93, 10.25, 0.73], [13.96, 6.87, 7.56], [9.24, 0.79, 6.94]], "Te": [[0.56, 12.91, 3.25], [4.51, 13.7, 2.15], [3.61, 12.64, 10.34], [7.74, 10.96, 10.37], [8.68, 14.05, 2.52], [12.79, 1.16, 6.15], [3.8, 5.1, 3.14], [7.64, 4.85, 1.8], [2.5, 1.42, 5.85], [11.37, 0.29, 2.02], [13.71, 8.07, 12.25], [5.22, 7.76, 10.16], [2.46, 9.16, 2.16], [1.24, 2.41, 1.69], [0.99, 11.65, 13.08], [11.12, 11.68, 4.84], [8.5, 8.81, 6.76], [11.62, 4.98, 2.19], [9.26, 2.45, 13.24], [14.04, 10.26, 9.32]]}}, "density": {"method": "The volume that VASP's r²SCAN+rVV10 gave after the learned potential's quench.", "known_error": "It was about 4% under the measured density in 32 chalcogenide glasses and films.", "g_per_cm3": 4.08}, "thermal_conductivity": {"method": "Calculated by the harmonic theory of Allen and Feldman, in r²SCAN+rVV10 without spin, by our plane-wave PAW DFT code. That relaxed the cell's atoms again at its volume, to 0.003 eV/Å, and found its force constants by perturbation theory, at 300 eV and Γ. They were interpolated to 4×4×4 wavevectors, with the long-ranged forces of the Born charges. A mode's diffusivity sums its couplings to the others by the heat flux, and we gave that sum's delta function a Gaussian's standard deviation of 0.47 meV, which is four spacings of the lower half of the modes. The modes have Bose–Einstein statistics, and the structure is frozen at every temperature. Anharmonicity, the long free paths of sound waves, any electrons' heat and a film's interfaces are left out.", "known_error": "It usually reads low, and it failed its check on changes. For about 35 chalcogenide glasses and films at room temperature, it gave a median of about 0.75 of the measured value, and 0.6 to 1.15 for eight in ten. Most bulk selenides read about 0.7, as did Ge₂Sb₂Te₅, the best-measured film, while one laboratory's films and two Te-rich glasses mostly read high. It followed the changes among bulk Ge–Ga–Se glasses, but among like tellurides it did worse than assuming none. Other temperatures are unchecked, and many such glasses soften or crystallise below 600 K.", "at_300_k_w_per_m_k": 0.184, "along_x_y_and_z_at_300_k_w_per_m_k": [0.204, 0.172, 0.175], "by_temperature_w_per_m_k": {"100 K": 0.16, "150 K": 0.173, "200 K": 0.179, "250 K": 0.182, "300 K": 0.184, "400 K": 0.186, "500 K": 0.187, "600 K": 0.187}}, "dielectric_response": {"method": "Perturbation theory in r²SCAN+rVV10 by our DFT code, on one shifted k-point, with the ions' part from the harmonic modes at Γ. One soft mode can dominate that part in a cell.", "known_error": "These weren't checked against measurements, and defect levels in a quenched cell's gap can inflate them. In 99 chalcogenide cells the electronic constant was a median 6% above that of a method in VASP, and the static one 9%. In this cell, the program warned that the k-points may be too few for this response.", "electronic_dielectric_constant": 9.74, "static_dielectric_constant": 17.9, "mean_born_charges_e": {"Ge": 2.39, "S": -1.91, "Te": -1.39}}, "run_times": ["r²SCAN+rVV10 relaxation, perturbation theory with a field and Allen–Feldman sums in our DFT code (100 atoms): 698 s on 16 vCPUs (AMD EPYC)."]}